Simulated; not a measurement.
{"formula": "GdBr2Cl", "space_group": "C2/m", "property": "altermagnetism and spin splitting", "method": {"name": "r²SCAN+rVV10", "program": "dft", "known_error": "Its classing of a given order agreed with a second analysis for all 137 antiferromagnets in our tests, so it is as sure as the calculated order and structure."}, "notes": ["The remaining notes are on the crystal's structure and ground state.", "The gap of a halide in r²SCAN+rVV10 is typically 25 to 35% too narrow, by our tests.", "r²SCAN+rVV10 can choose the wrong magnetic order, or give one to a crystal that really has none."], "values": {"is_altermagnet": false, "largest_spin_moment_within_a_sphere_μB": 6.95}, "structure": {"cell": {"a": 7.221, "b": 12.088, "c": 6.701, "beta": 110.44}, "sites": [["Gd", "4g", 0, 0.1653, 0], ["Br", "8j", 0.2436, 0.1713, 0.7493], ["Cl", "4i", 0.2083, 0, 0.2401]], "relaxed_in": "r²SCAN+rVV10", "starting_structure": "a calculated one from the Open Quantum Materials Database"}, "ground_state": {"method": "r²SCAN+rVV10", "program": "dft", "energy_above_hull_meV_per_atom": 44, "magnetic_order": "antiferromagnetic"}, "notes_on_the_results": {"notes": ["In the calculated order, spins are opposed in all of the Gd–Gd pairs at 4.00 Å and in all at 4.15 Å. The real crystal's pattern can be another.", "It isn't an altermagnet, since an inversion takes one spin's atoms to the other's, which makes the two spins' bands the same at every k-point. None of the orders that were searched is one."]}}